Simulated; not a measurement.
{"material": "amorphous SiO₂/largely crystalline HfO₂ with an oxide layer of 75% Sm and 25% Zr", "family": "dipole layers between amorphous silica and largely crystalline hafnia", "design": {"dopant": "Zr", "codopant": "Sm", "share": 75}, "added_cations_1e14_per_cm2": {"Sm": 5.44, "Zr": 1.81}, "method": "Learned potentials made this structure. NEP89 quenched the two films, and PET-MAD relaxed them, and then, with every mass set to 25 u, melted the middle of the stack at 5000 K, held it at 3200 K for 4.5 ps, cooled it to 1400 K in 9 ps and then to 100 K, and relaxed it. r²SCAN in our DFT code at 500 eV (PAW, Γ point, dipole correction) then relaxed it for up to 12 steps, towards 0.12 eV/Å. Atoms tagged 0 stayed where the potentials put them, and those tagged 2 moved as one body. The undoped stacks' and crystalline oxides' values were calculated beforehand in our DFT code, with the same PAW files. A threshold shift is the vacuum step of a blank, which is the same stack with a layer of HfO₂, less this stack's. The learned potential is poor for open 4f shells, so it melted Y in place of Sm, and only the DFT relaxation tells the two apart. There Sm is trivalent, with its 4f electrons held in the core, so their levels are left out of the gap.", "check_against_measurements": "This method missed its check: for six elements, differences between mean shifts were 0.32 V off, where 0.25 was allowed and predicting no change gives 0.44. That supports a large change's direction, and not its size. The other quantities are unchecked. No measured shift was compared for Sm. No measured shift was compared for Zr.", "limits": "There is no silicon channel, gate metal or fixed charge, and the layer was put at the interface by hand. The potentials have no explicit long-range electrostatics. PET-MAD's energies favour large dipoles more than r²SCAN's do, so it probably exaggerates differences between layers. The slab's free faces can set its gap. The melt's height is fixed by an assumed volume for each oxide, which the added thickness mostly repeats.", "note": "This is one small glass. Its step scatters from glass to glass by 0.6 to 1.2 V, depending on the layer, so only the mean of many is a prediction. A state's shares are as our DFT code divides it among the atoms, and another division would give other shares.", "caution": "Some of these results are doubtful; see the notes after them.", "zero_of_the_shifts": "The blank only adds HfO₂ to HfO₂, which should shift nothing, yet its vacuum step lies 0.26 ± 0.05 V from that of the stack with no layer, for an unknown cause. So the zero of these shifts is unsure by about that much, and those from the blank were mostly more negative than the measured ones.", "threshold_shift_of_all_cells_V": {"mean": -0.406, "standard_error": 0.067, "cells": 128, "mean_from_the_stack_with_no_layer": -0.142}, "r2SCAN": {"vacuum_step_hafnia_less_silica_eV": -0.781, "slab_gap_eV": 4.213, "highest_filled_state_shares": {"Si": 0.0, "O": 0.95, "Hf": 0.05, "Sm": 0.0, "Zr": 0.0}, "lowest_empty_state_shares": {"Si": 0.04, "O": 0.55, "Hf": 0.09, "Sm": 0.31, "Zr": 0.01}, "threshold_shift_V": -1.151, "largest_force_left_eV_per_angstrom": 0.092, "dopants": {"Sm": {"effective_coordination_number": 5.55, "oxygen_bond_angstrom": 2.32, "share_of_its_oxygens_on_Si": 0.23, "share_of_its_oxygens_on_Hf": 0.81}, "Zr": {"effective_coordination_number": 5.24, "oxygen_bond_angstrom": 2.098, "share_of_its_oxygens_on_Si": 0.36, "share_of_its_oxygens_on_Hf": 0.64}}, "Si_O_Si_bridges": 43, "oxygens_on_one_Si": 10, "O_O_bonds": 0}, "structure_from_the_learned_potentials": {"cell_angstrom": [10.5, 10.5, 29.0], "elements": "Si O O O O Si Si O O O Si O Si O O Si Si O Si Si O O O O O O O Si O O Si O O O O O O O Si O Si Si O O Si O Si O O O O Si O O O O Si O O O Si O O Si O O Si O O Si Si Si O Hf Hf O O O O O O O O Hf O Hf O O O O O Hf O Hf O Hf O O O O O Hf Hf O O Hf Hf O O O O O Hf Hf O O O O Hf Hf O O O O Hf Hf O O O O Hf Hf O O Hf Hf O Hf Hf O O O Hf O Sm O O O O Sm O O Sm Zr Sm O O O O O O Sm Sm Zr O", "tags": "000001011011011100101010101100101100001101100101011011011110000110100100221222121111112221212121122121112212111222111122122112111222222112212211111111111111111111111", "positions_angstrom": [[2.89, 8.423, 5.748], [7.888, 6.806, 6.096], [8.286, 2.009, 7.074], [9.665, 8.575, 5.6], [4.387, 8.602, 5.173], [6.58, 9.128, 13.13], [6.776, 9.222, 8.63], [2.603, 4.705, 10.792], [6.051, 1.752, 10.534], [8.072, 8.752, 7.766], [1.541, 0.192, 13.793], [8.877, 3.166, 15.691], [1.938, 3.24, 6.815], [7.427, 10.384, 9.572], [8.186, 4.272, 10.546], [7.953, 5.546, 9.564], [1.843, 8.073, 8.289], [3.144, 2.26, 6.335], [9.672, 7.921, 13.266], [1.388, 6.0, 6.29], [4.611, 3.67, 9.891], [4.971, 0.527, 5.583], [10.402, 7.939, 11.824], [1.742, 9.541, 5.391], [9.124, 6.464, 13.76], [8.966, 5.626, 8.284], [7.692, 6.76, 10.717], [4.191, 4.634, 11.1], [0.643, 9.047, 7.748], [0.4, 2.81, 6.511], [0.212, 1.254, 10.123], [2.182, 4.626, 6.052], [1.753, 9.552, 12.567], [4.481, 4.135, 12.605], [7.006, 9.18, 5.338], [5.868, 2.868, 6.027], [1.496, 6.551, 7.821], [10.315, 5.756, 5.992], [1.026, 8.98, 11.22], [5.854, 8.292, 9.607], [8.16, 8.385, 6.171], [6.958, 0.488, 11.021], [8.235, 8.821, 13.433], [10.125, 0.452, 6.12], [8.85, 5.644, 6.661], [10.424, 0.638, 14.048], [0.329, 9.528, 6.21], [1.859, 8.278, 9.948], [4.987, 1.571, 8.086], [6.17, 9.709, 11.686], [4.888, 6.158, 11.079], [9.874, 1.693, 7.092], [9.512, 2.033, 10.843], [0.249, 10.231, 10.576], [2.157, 7.042, 5.313], [6.437, 5.838, 8.968], [6.104, 6.843, 10.199], [0.208, 4.285, 10.506], [1.818, 10.22, 15.389], [5.635, 9.435, 7.503], [4.702, 1.822, 6.494], [6.578, 3.609, 8.389], [3.113, 8.473, 7.365], [9.456, 3.583, 11.296], [0.042, 8.436, 14.515], [1.97, 3.516, 8.4], [1.634, 3.672, 9.993], [10.328, 1.296, 8.577], [8.047, 4.34, 6.197], [5.591, 2.597, 9.224], [7.188, 3.207, 6.919], [5.518, 9.542, 5.889], [3.583, 2.07, 22.0], [0.082, 0.599, 23.393], [9.105, 2.02, 17.589], [7.078, 2.069, 22.004], [5.327, 4.557, 23.77], [5.333, 6.998, 23.82], [5.367, 8.801, 20.258], [5.334, 9.806, 23.766], [7.019, 7.794, 18.493], [8.697, 0.501, 18.968], [1.88, 8.64, 20.144], [9.045, 7.292, 18.216], [8.479, 8.688, 16.452], [10.38, 4.556, 19.633], [0.079, 4.597, 21.812], [0.077, 7.321, 22.007], [0.088, 9.848, 21.808], [8.843, 6.136, 16.465], [1.835, 9.803, 23.764], [2.978, 4.381, 16.499], [3.58, 4.598, 21.814], [3.508, 3.992, 19.578], [0.08, 2.072, 22.006], [7.18, 9.561, 19.581], [0.311, 0.823, 17.25], [3.58, 7.318, 22.01], [8.828, 4.557, 23.768], [0.206, 8.679, 17.617], [7.085, 7.316, 22.001], [2.488, 1.215, 16.809], [5.256, 7.037, 17.535], [1.699, 3.506, 20.184], [1.834, 1.745, 23.816], [3.583, 0.599, 23.391], [7.715, 7.303, 15.167], [8.826, 7.001, 23.827], [6.015, 10.44, 18.212], [3.135, 5.503, 18.383], [8.83, 3.275, 20.217], [3.586, 9.843, 21.809], [7.081, 5.851, 23.397], [8.829, 3.187, 22.295], [5.329, 3.402, 20.197], [8.526, 5.65, 19.35], [6.614, 5.656, 15.13], [2.502, 0.411, 18.722], [7.079, 0.601, 23.395], [8.83, 8.437, 22.292], [5.976, 8.272, 16.087], [1.828, 4.553, 23.768], [8.834, 9.81, 23.76], [3.415, 2.909, 17.909], [10.103, 9.862, 15.927], [1.83, 8.434, 22.292], [8.997, 8.572, 19.993], [1.401, 5.58, 16.012], [1.934, 2.822, 15.788], [5.328, 1.75, 23.822], [5.33, 3.189, 22.295], [5.333, 8.435, 22.293], [1.824, 6.996, 23.822], [7.081, 9.847, 21.812], [0.076, 5.849, 23.398], [7.109, 4.227, 19.563], [8.335, 0.672, 15.924], [1.831, 3.187, 22.292], [3.578, 5.849, 23.4], [10.363, 3.481, 17.999], [8.828, 1.75, 23.822], [7.082, 4.594, 21.813], [3.56, 9.526, 19.656], [7.324, 2.902, 18.035], [4.829, 5.899, 14.044], [1.586, 2.086, 10.44], [2.61, 1.315, 13.429], [7.837, 0.97, 12.284], [6.06, 7.634, 13.445], [0.213, 10.089, 19.424], [4.434, 0.911, 16.034], [9.4, 3.549, 12.939], [1.873, 7.19, 17.505], [8.527, 1.83, 13.995], [4.513, 2.088, 13.976], [3.765, 8.243, 18.118], [5.947, 5.195, 18.074], [4.508, 3.899, 15.283], [0.355, 6.316, 18.78], [6.076, 10.225, 14.183], [6.667, 2.396, 14.467], [10.082, 4.862, 15.132], [6.619, 3.81, 16.193], [6.217, 10.329, 16.249], [3.954, 6.358, 16.041]]}, "structure_after_r2SCAN": {"cell_angstrom": [10.5, 10.5, 29.0], "elements": "Si O O O O Si Si O O O Si O Si O O Si Si O Si Si O O O O O O O Si O O Si O O O O O O O Si O Si Si O O Si O Si O O O O Si O O O O Si O O O Si O O Si O O Si O O Si Si Si O Hf Hf O O O O O O O O Hf O Hf O O O O O Hf O Hf O Hf O O O O O Hf Hf O O Hf Hf O O O O O Hf Hf O O O O Hf Hf O O O O Hf Hf O O O O Hf Hf O O Hf Hf O Hf Hf O O O Hf O Sm O O O O Sm O O Sm Zr Sm O O O O O O Sm Sm Zr O", "tags": "000001011011011100101010101100101100001101100101011011011110000110100100221222121111112221212121122121112212111222111122122112111222222112212211111111111111111111111", "positions_angstrom": [[2.89, 8.423, 5.748], [7.888, 6.806, 6.096], [8.286, 2.009, 7.074], [9.665, 8.575, 5.6], [4.387, 8.602, 5.173], [6.515, 9.214, 12.954], [6.776, 9.222, 8.63], [2.546, 4.802, 10.728], [6.02, 1.863, 10.525], [8.072, 8.752, 7.766], [1.595, -0.004, 13.626], [8.942, 3.192, 15.502], [1.938, 3.24, 6.815], [7.377, 10.441, 9.514], [8.13, 4.241, 10.471], [7.911, 5.534, 9.518], [1.843, 8.073, 8.289], [3.144, 2.26, 6.335], [9.478, 7.871, 12.958], [1.388, 6.0, 6.29], [4.506, 3.712, 9.742], [4.971, 0.527, 5.583], [10.302, 7.9, 11.568], [1.742, 9.541, 5.391], [8.834, 6.439, 13.411], [8.966, 5.626, 8.284], [7.659, 6.724, 10.678], [4.136, 4.655, 10.981], [0.643, 9.047, 7.748], [0.4, 2.81, 6.511], [0.26, 1.274, 10.113], [2.182, 4.626, 6.052], [1.789, 9.237, 12.526], [4.43, 4.1, 12.444], [7.006, 9.18, 5.338], [5.868, 2.868, 6.027], [1.496, 6.551, 7.821], [10.315, 5.756, 5.992], [1.029, 8.902, 11.141], [5.867, 8.315, 9.628], [8.16, 8.385, 6.171], [6.895, 0.556, 10.945], [8.164, 8.883, 13.056], [10.125, 0.452, 6.12], [8.85, 5.644, 6.661], [10.491, 0.473, 13.842], [0.329, 9.528, 6.21], [1.905, 8.235, 9.912], [4.987, 1.571, 8.086], [5.949, 9.889, 11.596], [4.85, 6.167, 10.988], [9.874, 1.693, 7.092], [9.53, 2.044, 10.784], [0.39, 10.268, 10.59], [2.157, 7.042, 5.313], [6.414, 5.869, 8.887], [6.087, 6.84, 10.148], [0.158, 4.339, 10.392], [1.869, 9.995, 15.193], [5.635, 9.435, 7.503], [4.702, 1.822, 6.494], [6.578, 3.609, 8.389], [3.113, 8.473, 7.365], [9.436, 3.597, 11.179], [-0.195, 8.247, 14.298], [1.97, 3.516, 8.4], [1.603, 3.726, 9.959], [10.328, 1.296, 8.577], [8.047, 4.34, 6.197], [5.548, 2.637, 9.192], [7.188, 3.207, 6.919], [5.518, 9.542, 5.889], [3.724, 1.799, 21.691], [0.223, 0.329, 23.084], [9.209, 1.952, 17.364], [7.219, 1.798, 21.695], [5.468, 4.286, 23.46], [5.474, 6.727, 23.511], [5.51, 8.483, 19.978], [5.475, 9.536, 23.457], [7.142, 7.659, 18.112], [8.688, 0.291, 18.615], [2.054, 8.426, 19.804], [9.137, 7.055, 18.08], [8.264, 8.933, 16.049], [10.545, 4.352, 19.353], [0.22, 4.327, 21.504], [0.218, 7.05, 21.698], [0.229, 9.578, 21.499], [8.869, 6.241, 16.184], [1.976, 9.533, 23.455], [2.949, 4.217, 16.256], [3.721, 4.327, 21.505], [3.644, 3.806, 19.288], [0.221, 1.801, 21.697], [7.258, 9.374, 19.31], [0.367, 0.707, 17.006], [3.722, 7.048, 21.701], [8.969, 4.286, 23.459], [0.088, 8.524, 17.304], [7.226, 7.046, 21.692], [2.618, 1.058, 16.566], [5.377, 6.844, 17.196], [1.842, 3.27, 19.888], [1.976, 1.474, 23.507], [3.724, 0.328, 23.082], [7.676, 7.387, 14.969], [8.968, 6.731, 23.518], [5.878, 10.259, 18.096], [3.099, 5.279, 18.133], [8.998, 3.005, 19.86], [3.728, 9.573, 21.5], [7.222, 5.58, 23.088], [8.97, 2.916, 21.986], [5.448, 3.1, 19.913], [8.63, 5.41, 19.117], [6.398, 5.887, 15.333], [2.606, 0.19, 18.424], [7.221, 0.331, 23.086], [8.971, 8.166, 21.983], [5.885, 8.314, 15.854], [1.969, 4.283, 23.459], [8.976, 9.539, 23.451], [3.476, 2.72, 17.636], [10.088, 9.802, 15.682], [1.971, 8.164, 21.983], [9.063, 8.36, 19.751], [1.456, 5.45, 15.692], [2.061, 2.612, 15.47], [5.469, 1.479, 23.514], [5.471, 2.918, 21.986], [5.475, 8.164, 21.984], [1.965, 6.725, 23.513], [7.222, 9.576, 21.502], [0.217, 5.579, 23.089], [7.196, 3.984, 19.329], [8.425, 0.774, 15.688], [1.972, 2.916, 21.984], [3.719, 5.578, 23.091], [10.558, 3.369, 17.68], [8.97, 1.479, 23.513], [7.223, 4.324, 21.504], [3.764, 9.344, 19.345], [7.372, 2.712, 17.776], [4.695, 5.966, 13.866], [1.591, 2.16, 10.453], [2.639, 1.077, 13.134], [7.882, 0.922, 12.134], [6.008, 7.711, 13.252], [0.346, 9.954, 19.154], [4.523, 0.846, 15.828], [9.451, 3.58, 12.803], [1.968, 7.131, 17.216], [8.585, 1.828, 13.823], [4.554, 1.966, 13.727], [3.94, 8.036, 17.869], [5.946, 5.032, 18.007], [4.529, 3.87, 15.068], [0.438, 6.148, 18.548], [6.158, 10.313, 14.064], [6.777, 2.522, 14.088], [10.082, 4.925, 14.766], [6.662, 3.764, 15.969], [6.346, 10.234, 16.142], [3.844, 6.299, 15.868]]}, "notes_on_the_results": {"known_limit": "Where our DFT code holds a lanthanide's 4f shell in the core, it uses pslibrary's PAW files with an added f projector. That projector was set by agreement with VASP, so a repeat in VASP isn't wholly independent. "}, "run_times": ["melt and quench of 2 cells with the learned potential PET-MAD, 64 runs (165 atoms): 2,221 to 6,675 s each on 4 vCPUs (AMD EPYC, Intel Xeon).", "r²SCAN relaxation in our DFT code, 128 runs (165 atoms): 161 to 1,222 s each on 16 vCPUs (AMD EPYC, Intel Xeon).", "HSE06 single point in our DFT code, 4 runs (165 atoms): 526 to 1,057 s each on 16 vCPUs (AMD EPYC, Intel Xeon)."]}